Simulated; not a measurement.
{"fragment": "Mo((CH3)3CNH)N", "formula": "MoC4H10N2", "face": "β-Mo₂N(001)", "about": "Part of a network of reactions for the thermal atomic layer deposition of Mo2N on itself. The slab was cut from the crystal at rev-vdW-DF2's lattice (a = 4.244, c = 7.987 Å), and is 10.3 Å thick, with its lowest 67% of atoms held and Mo and N outermost. In rev-vdW-DF2 it had the lowest surface energy of 12 endings with the film's own formula, of 8 low-index faces that aren't polar, each in its smallest cell. In rev-vdW-DF2's tests of this slab with Cl, CO and an adatom, a finer k-mesh than the energies' moved an energy of adsorption by up to 0.03 eV (1.3%), a wider cell (where the site was the same) by 0.01 eV (0.4%), and more held layers by 0.01 eV (0.6%), where the percentages are of those energies' mean size. In rev-vdW-DF2 3.5% of the bulk crystal's phonon modes are imaginary, down to 125i cm⁻¹, so it may distort, though this slab didn't. By that functional's static energies this ending would take up more N wherever the film is stable, so a lone fragment here binds to a face that would probably be partly covered. Vibrations are taken on a rigid slab, so by the reduced mass the stretch of a bond to one of its N, other than H's, can be a quarter or more too low. The film is taken to be this form of the crystal, though it may grow in another, or be amorphous.", "method": "Plane-wave PAW DFT. rev-vdW-DF2 made the structures and vibrations, from starts that learned potentials proposed, and r²SCAN+rVV10, optB88-vdW and RPBE are single points on those structures. optB88-vdW is close kin to rev-vdW-DF2, so their agreement shows little, and RPBE has no dispersion, so it binds large fragments too weakly. A star marks what is adsorbed. Each fragment is alone in its cell on a clean face, where a film that grows is crowded and rough. Energies are electronic, with no zero-point energy unless they say so. The slab is Mo72N36, with its lowest 72 atoms held, in a cell of 1.08 nm² by 30 Å, with a dipole correction. Its k-mesh is 2×2 shifted for structures and 3×3 shifted for energies, which are extrapolated from a Gaussian smearing of 0.2 eV. Each energy had a search for lower electronic states. rev-vdW-DF2's also tested for a magnet, and the other methods have spin only where it found one. Free molecules and solids were relaxed in rev-vdW-DF2 too, in cells and meshes of their own, and each method has one cutoff for them and the slab. Atoms count as bonded within 1.22 times the sum of their covalent radii plus 0.1 Å, and hollows of different stacking aren't told apart. Wavenumbers are with the slab held still, so by the reduced mass the stretch of a bond to one of its atoms is too low, by up to about half where that atom is much the lighter.", "search": "The learned potential PET-MAD relaxed 112 starts, which were made by docking it at random sites. It then tried 96 changes to the lowest. Another learned potential relaxed 144 more starts. DFT relaxed 6 of the proposed structures. Its state came from none of those searches' starts, but from a second search or a saddle's descent.", "known_errors": ["Against 9 binding energies of H, O and small molecules on Ru, Rh and Ir, derived from measurements, the mean absolute error was 0.33 eV (29% of the mean size) in rev-vdW-DF2, 0.49 (43%) in r²SCAN+rVV10, 0.33 (29%) in optB88-vdW and 0.29 (25%) in RPBE. In rev-vdW-DF2, all of them were too strong. RPBE's error is mostly that of NH₃ and two alkanes, which it binds too weakly or not at all. In rev-vdW-DF2, 7 differences between them of over 0.2 eV (0.61 on average) were 25% off, and 100% had the right sign. So rev-vdW-DF2 missed our pass mark (0.2 eV and 25%, with differences under 50% off and 85% right in sign). Trends between faces are barely tested. No measured case had a halogen, a precursor or a large ligand, or was on Mo or a compound.", "In all 26 whole reactions that were checked against tabulated enthalpies (of metal halides, carbonyls and RuO₄), all four methods put the way from the gaseous precursor to the film too far uphill, by a mean 1.6 to 1.9 eV a molecule (47% to 57% of the mean size). Their spread doesn't show this error, and how it's shared among the steps is unknown.", "A random 75 early fragments were searched again, about three times as hard and from another seed. In rev-vdW-DF2 that found a state over 0.1 eV lower (3% of a mean formation energy) in 6 of them, by at most 0.8 eV. The larger ones among them had had about 50 to 65 starts on PET-MAD, where later ones have 112."], "formation_energy_eV": {"reaction": "Mo(solid) + 4 CH4(g) + 2 NH3(g) → Mo((CH3)3CNH)N* + 6 H2(g)", "rev-vdW-DF2": 1.97, "r²SCAN+rVV10": 2.25, "optB88-vdW": 1.74, "RPBE": 4.17, "range": "2.43 eV, 96% of their mean size (0.51 eV without RPBE)", "signs": "agree"}, "in_rev-vdW-DF2": {"bonded": "Mo to 4 Mo; N to 1 Mo (×2)", "bonds_to_the_slab_Å": {"Mo1–Mo(s)": [2.64, 2.65, 2.72, 2.8], "N15–Mo(s)": [2.24], "N17–Mo(s)": [1.97]}, "own_bonds_Å": {"C2–C6": 1.54, "C6–C7": 1.53, "C6–C11": 1.53, "Mo1–N15": 2.16, "C6–N15": 1.5, "Mo1–N17": 1.8}, "bader_charge_e": -0.74, "bader_charges_e": {"Mo1": 0.81, "C2": 0.02, "C6": 0.35, "C7": 0.01, "C11": 0.01, "N15": -1.15, "N17": -1.04}, "work_function_eV": {"clean": 4.15, "with_it": 3.75}, "d_band_centre_of_the_bonded_atoms_when_clean_eV": -0.3, "largest_move_of_a_slab_atom_Å": 0.16, "wavenumbers_cm-1": "46 57 74 111 134 163 189 212 252 264 269 295 342 355 401 442 455 497 522 686 754 776 874 901 919 934 985 1019 1142 1161 1202 1286 1327 1339 1363 1408 1423 1431 1439 1449 1457 2747 2892 2928 2969 2977 2996 3001 3007 3034 3247", "poses_and_their_eV_above_it_on_the_structures_mesh": [["Mo to 4 Mo; N to 1 Mo (×2)", 0.0], ["Mo to 4 Mo; N to 1 Mo (×2)", 0.12], ["Mo to 4 Mo; N to 1 Mo; N to 2 Mo", 0.15], ["Mo to 4 Mo; N to 1 Mo (×2)", 0.18], ["Mo to 4 Mo; N to 1 Mo; N to 2 Mo", 0.26]], "structure_Å": "Mo1 0.00 0.00 1.50; C2 1.08 1.93 4.32; H3 1.26 2.62 5.16; H4 0.00 1.89 4.13; H5 1.42 0.93 4.61; C6 1.83 2.40 3.05; C7 3.33 2.49 3.33; H8 3.87 2.79 2.41; H9 3.73 1.52 3.67; H10 3.55 3.23 4.11; C11 1.30 3.78 2.66; H12 0.26 3.74 2.32; H13 1.97 4.20 1.87; H14 1.37 4.48 3.50; N15 1.59 1.39 1.98; H16 2.36 0.70 2.07; N17 -1.28 -1.25 1.76; Mo(s) -1.52 -1.50 -0.18; Mo(s) 1.54 1.54 -0.26; Mo(s) -1.42 1.42 -0.23; Mo(s) 1.41 -1.42 -0.22"}, "run_times": ["a search for a fragment's poses with the learned potential PET-MAD (125 atoms): 851 s on 16 vCPUs (AMD EPYC).", "relaxations with a learned potential, and not DFT (125 atoms): 35 s on one shared H100.", "rev-vdW-DF2 relaxation of a slab, 7 runs (108 to 125 atoms): 56 to 1,105 s each on 16 vCPUs (AMD EPYC, Intel Xeon).", "rev-vdW-DF2 single point on a slab, with a search for lower electronic states, 3 runs (108 to 125 atoms): 44 to 769 s each on 16 vCPUs (AMD EPYC, Intel Xeon).", "r²SCAN+rVV10 single point on a slab, with a search for lower electronic states, 2 runs (108 to 125 atoms): 206 to 671 s each on 16 vCPUs (AMD EPYC, Intel Xeon).", "optB88-vdW single point on a slab, with a search for lower electronic states, 2 runs (108 to 125 atoms): 107 to 218 s each on 16 vCPUs (Intel Xeon).", "RPBE single point on a slab, with a search for lower electronic states, 2 runs (108 to 125 atoms): 61 to 74 s each on 16 vCPUs (AMD EPYC).", "rev-vdW-DF2 force constants of an adsorbate by finite differences in the DFT code, 3 runs (125 atoms): 597 to 1,423 s each on 16 vCPUs (AMD EPYC, Intel Xeon)."]}